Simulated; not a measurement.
{"film": "amorphous In₂O₃", "guest": "Cd", "method": "Plane-wave PAW DFT in our DFT code, at Γ, in fixed periodic cells with one added atom of the guest. Many starts were proposed by a learned potential, and r²SCAN found every structure here, with a cutoff of 330 eV, coarse grids and a held total spin. Energies are single points at those structures, with a free spin and the program's search for lower electronic states, in r²SCAN, r²SCAN+rVV10 and PBEsol at 570 eV, and in HSE06 and DD-PBE0 at 510 eV. (The cutoffs are smooth, and the program's warnings quote their upper ends, 10% higher.) Another method may prefer another site, spin or path than r²SCAN's. DD-PBE0 is PBE0 with 1/ε∞ of exact exchange, here 0.23. A full shell with a wide gap was tested for a magnetic state only in r²SCAN. There is no spin–orbit coupling, and no thermal or zero-point term. A cell's highest filled and lowest empty Kohn–Sham levels are given where they lie at the guest, shifted for its images, which can put them outside the gap.", "cells": "The film is modelled by 6 periodic cells, with no surface, which were chosen from 8 for a low energy and a wide gap. First the learned potential PET-MAD-S 1.6 quenched them from the melt at a median rate of about 60 K/ps, with springs to keep hot anions from pairing. r²SCAN, in an earlier build of our DFT code, then aged each by keeping whichever of over 100 local disturbances lowered it, and r²SCAN+rVV10 relaxed it to zero stress. This record uses 2 of them.", "check_against_measurements": "We found no measured energy of solution or charge level to check these against. Ten ions' bonds in silica, two silicate glasses and As₂Se₃ were a mean of 3.7% from those in X-ray absorption, and mostly too long, which missed our mark of 3%. The measured ions have compensating charges nearby, which these lack, and six are in a glass of another composition.", "known_errors": "Cells scatter by a median 0.14 eV, and in 10 trials another seed's first search moved the stablest energy by a mean of 0.15 eV (each about 6% of a typical one), and at worst by 0.65 eV. In cells four times as large, 9 energies at charge +1 moved by a mean of 0.02 eV (about 1%), 16 at +2 by 0.10 eV (2%), and 10 at higher charges by 0.25 eV (5%), and at worst by 0.53 eV. About a tenth of charged sites have a potential that is centred away from the guest, and can be further off. VASP's r²SCAN, at the same structures, differed from 21 energies of solution by a mean of 0.04 eV (1.5%). A search twice as hard found a site over 0.1 eV lower for 16 of 81 charges, and ended that much higher for 3. Real films have rarer and deeper sites, and other defects, than a few small cells do, and their density may differ.", "film_alone": {"atoms_in_a_cell": {"In": 42, "O": 63}, "density_g_per_cm3": 7.13, "r²SCAN_permittivity_at_Γ_as_a_median_of_three_cells": {"static": 15.25, "optical": 4.4}, "gap_at_Γ_eV": {"r²SCAN": 1.14, "r²SCAN+rVV10": 1.1, "PBEsol": 0.56, "HSE06": 2.1, "DD-PBE0": 2.64}}, "definitions": "An energy of solution is that of moving one atom from its own crystal (hcp Cd, relaxed in each semilocal method on a dense mesh), or from the vacuum, to the lowest site found in a cell. Any electrons go to or from the middle of that method's gap. A real contact sets another Fermi level, and each eV higher adds the charge × 1 eV, so a negative energy needn't mean that the metal dissolves. A charge is the whole cell's, and needn't be the guest's oxidation state. Its images are corrected by Kumagai and Oba's scheme. Charges from 0 to +2 were tried. A learned potential relaxed over 100 starts in a cell, in its voids and its bonds, and at each charge r²SCAN relaxed the lowest few and some others. In cell 1 r²SCAN also started from low sites found there for Mg, Zn and Cu. In cell 2 r²SCAN also started from low sites found there for Ag, Ca and Mg. The guest replaces no atom, so a slow reaction with the film could end lower. A charge has values only if r²SCAN leaves no loose electron, hole or spin in the film in at least half of the cells, though the film's own bonds may take up or give a pair of electrons. A level under 0 or over the gap lies in a band. Two of the film's atoms count as bonded up to 0.33 Å over their covalent radii's sum, unless both are Si, Ge, B or P and they share two or more N, O or C neighbours. A bond is listed as broken or made only if their distance also changes by over 0.5 Å, and a metal's contacts with metals, Si or Ge aren't listed.", "stablest_charge_at_mid-gap": {"r²SCAN": "+2", "r²SCAN+rVV10": "+2", "PBEsol": "+2", "HSE06": "+2", "DD-PBE0": "+2"}, "its_mean_energy_of_solution_eV": {"from_its_crystal": {"r²SCAN": -1.72, "r²SCAN+rVV10": -1.97, "PBEsol": -1.81}, "from_the_free_atom": {"r²SCAN": -2.79, "r²SCAN+rVV10": -3.3, "PBEsol": -3.01, "HSE06": -2.85, "DD-PBE0": -2.85}}, "methods_agree_on": {"the_sign_from_its_crystal": true, "the_sign_from_the_free_atom": true}, "by_charge": {"+2": {"mean_from_its_crystal_eV": {"r²SCAN": -1.72, "r²SCAN+rVV10": -1.97, "PBEsol": -1.81}, "mean_from_the_free_atom_eV": {"r²SCAN": -2.79, "r²SCAN+rVV10": -3.3, "PBEsol": -3.01, "HSE06": -2.85, "DD-PBE0": -2.85}, "r²SCAN_lowest_sites": {"cell 1": {"from_its_crystal_eV": -1.08, "charge_correction_in_that_eV": 0.38, "film's_bonds_changed": {"broken": {"In–O": 4}}, "neighbours_Å": "O 2.21, O 2.23, O 2.33, O 2.40, O 2.52, O 2.60, In 2.85, In 2.92", "guest's_Bader_charge_e": 1.22, "cell's_moment_μB": 0, "atoms_within_3.6_Å_of_the_guest_xyz": "O 1.46 1.03 1.30; O 1.37 -1.75 -0.18; O -2.21 -0.74 -0.02; O 0.37 1.85 -1.50; O -1.46 1.89 0.80; O -0.30 -1.42 2.16; In -1.12 0.44 2.59; In -0.21 -2.86 0.55; In -0.95 0.62 -2.69; O 0.68 -0.64 -2.88; In 2.17 2.08 -0.38; In 2.46 -1.36 -2.01; O 3.35 0.38 -1.12; In -3.36 1.16 0.05"}, "cell 2": {"from_its_crystal_eV": -2.37, "charge_correction_in_that_eV": 0.3, "film's_bonds_changed": {"broken": {"In–O": 11}, "made": {"In–O": 12}}, "neighbours_Å": "O 2.17, O 2.18, O 2.29, O 2.32, O 2.48", "guest's_Bader_charge_e": 1.28, "cell's_moment_μB": 0, "atoms_within_3.6_Å_of_the_guest_xyz": "O 1.20 -0.31 -1.78; O -0.97 1.32 1.44; O 1.81 1.11 0.86; O -0.71 -1.45 1.67; O -1.42 -1.70 -1.11; In 0.17 -1.91 -2.48; In 0.74 1.78 2.60; In -2.29 -0.19 2.29; O -3.27 0.34 0.33; O -0.78 2.47 -2.06; In -1.10 -3.18 0.40; In 2.90 -0.54 1.69; In 0.64 1.25 -3.19; O 0.68 -3.36 -0.83; O 2.23 2.12 -1.86"}}}}, "charges_with_no_value": {"0": "In r²SCAN an electron lies in the film, away from the guest, in most or all of the cells.", "+1": "In r²SCAN an electron lies in the film, away from the guest, in most or all of the cells."}, "run_times": ["the guest's starting places, by geometry alone, 2 runs: 6 to 9 s each on 4 vCPUs (AMD EPYC 9755).", "relaxations with a learned potential, and not DFT, 12 runs (106 atoms): 4 to 19 s each on one shared H100.", "relaxations at each charge, in r²SCAN at the searches' cutoff, in our DFT code, 2 runs (106 atoms): 35 to 39 s each on one H100.", "relaxations at each charge, in r²SCAN at the searches' cutoff, in our DFT code, 3 runs (106 atoms): 2 to 305 s each on 4 vCPUs (AMD EPYC 9755).", "single points in r²SCAN, then r²SCAN+rVV10, then PBEsol, with the search for lower states, in our DFT code, 4 runs (105 to 106 atoms): 98 to 215 s each on 8 vCPUs (AMD EPYC, AMD EPYC 9755).", "single points in HSE06, then DD-PBE0, with the search for lower states, in our DFT code, 2 runs (105 atoms): 24 to 28 s each on one H200.", "relaxations of the film with the guest taken out, in r²SCAN at the searches' cutoff, in our DFT code, 3 runs (105 atoms): 57 to 142 s each on 4 vCPUs (AMD EPYC 9755).", "single points in HSE06, then DD-PBE0, with the search for lower states, in our DFT code (106 atoms): 39 s on one H100.", "single points in r²SCAN, with the search for lower states, in our DFT code, 2 runs (105 atoms): 68 to 141 s each on 8 vCPUs (AMD EPYC 9755).", "single points in HSE06, then DD-PBE0, with the search for lower states, in our DFT code (106 atoms): 748 s on 16 vCPUs (AMD EPYC 9755).", "the free atom in r²SCAN, in our DFT code (1 atoms): 21 s on 8 vCPUs (AMD EPYC).", "the free atom in r²SCAN+rVV10, in our DFT code (1 atoms): 33 s on 8 vCPUs (AMD EPYC).", "the free atom in PBEsol, in our DFT code (1 atoms): 8 s on 8 vCPUs (AMD EPYC).", "the free atom in HSE06, in our DFT code (1 atoms): 29 s on 8 vCPUs (AMD EPYC).", "the free atom in DD-PBE0, in our DFT code (1 atoms): 43 s on 8 vCPUs (AMD EPYC 9755).", "the guest's own crystal, relaxed in r²SCAN, in our DFT code (2 atoms): 21 s on 8 vCPUs (AMD EPYC).", "the guest's own crystal, relaxed in r²SCAN+rVV10, in our DFT code (2 atoms): 26 s on 8 vCPUs (AMD EPYC).", "the guest's own crystal, relaxed in PBEsol, in our DFT code (2 atoms): 16 s on 8 vCPUs (AMD EPYC)."]}